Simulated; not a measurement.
{"formula": "YCu2O4", "space_group": "C2/c", "property": "infrared spectrum", "method": {"name": "PBEsol+U (U = 7 eV on Cu), from the harmonic vibrations at Γ and the Born charges", "program": "dft", "known_error": "In our tests of r²SCAN on 200 measured infrared and Raman lines of 41 crystals, half of the frequencies were within 1.6% and nine in ten within 7%, soft ones worst, but no intensity was compared with a measurement; none of those tests was in PBEsol+U."}, "notes": ["By symmetry, the optical modes are 7Ag + 8Bg, seen in Raman spectra alone; and 12Au + 12Bu, seen in infrared spectra alone.", "The lines are at their harmonic, transverse frequencies. Stability away from Γ wasn't calculated. Only some are described one by one, mostly the strongest. Intensities are areas, averaged over directions and for a mole of the formula as it's written. A relative one has the largest as 100. Brackets give the direction of the field that is absorbed. Only the main shares of the kinetic energy are given. A line with no motion named may still stretch bonds.", "The remaining notes are on the crystal's structure and ground state.", "r²SCAN can choose the wrong magnetic order, or give one to a crystal that really has none."], "caution": "The crystal's structure or ground state is in some doubt; see the notes after the results.", "values": {"infrared_active_lines": 24, "strongest_line_cm-1": 576, "its_intensity_km_per_mol": 762, "total_intensity_km_per_mol": 3530, "highest_polar_longitudinal_frequency_cm-1": 637, "lines": [{"frequency_cm-1": 139, "symmetry": "Bu (⊥ b)", "relative_intensity": 0, "raman_active": false, "kinetic_energy": "Cu 78%, Y 18%"}, {"frequency_cm-1": 253, "symmetry": "Bu (⊥ b)", "relative_intensity": 30, "raman_active": false, "kinetic_energy": "Cu 55%, Y 26%, O 19%"}, {"frequency_cm-1": 295, "symmetry": "Au (∥ b)", "relative_intensity": 22, "raman_active": false, "kinetic_energy": "Cu 88%"}, {"frequency_cm-1": 343, "symmetry": "Bu (⊥ b)", "relative_intensity": 44, "raman_active": false, "kinetic_energy": "O 91%"}, {"frequency_cm-1": 466, "symmetry": "Bu (⊥ b)", "relative_intensity": 56, "raman_active": false, "kinetic_energy": "O 70%, Cu 30%", "motion": "stretches Cu–O"}, {"frequency_cm-1": 496, "symmetry": "Bu (⊥ b)", "relative_intensity": 22, "raman_active": false, "kinetic_energy": "O 78%, Cu 22%", "motion": "stretches Cu–O"}, {"frequency_cm-1": 511, "symmetry": "Au (∥ b)", "relative_intensity": 27, "raman_active": false, "kinetic_energy": "O 75%, Cu 24%", "motion": "stretches Cu–O"}, {"frequency_cm-1": 576, "symmetry": "Bu (⊥ b)", "relative_intensity": 100, "raman_active": false, "kinetic_energy": "O 73%, Cu 27%", "motion": "stretches Cu–O"}, {"frequency_cm-1": 600, "symmetry": "Au (∥ b)", "relative_intensity": 62, "raman_active": false, "kinetic_energy": "O 77%, Cu 23%", "motion": "stretches Cu–O"}, {"frequency_cm-1": 633, "symmetry": "Au (∥ b)", "relative_intensity": 0, "raman_active": false, "kinetic_energy": "O 84%, Cu 16%", "motion": "stretches Cu–O"}], "all_absorbing_lines_cm-1": [139, 150, 164, 172, 177, 187, 190, 192, 209, 253, 260, 295, 343, 364, 404, 432, 466, 496, 501, 511, 576, 600, 607, 633], "their_relative_intensities": [1, 2, 0, 6, 8, 0, 2, 3, 12, 30, 17, 22, 44, 17, 18, 3, 56, 22, 8, 27, 100, 62, 3, 0]}, "structure": {"cell": {"a": 7.847, "b": 9.557, "c": 5.601, "beta": 133.7}, "sites": [["Y", "4e", 0, 0.3752, 0.25], ["Cu", "4a", 0, 0, 0], ["Cu", "4c", 0.25, 0.25, 0], ["O", "8f", 0.1536, 0.1785, 0.1951], ["O", "8f", 0.2104, 0.4251, 0.0997]], "relaxed_in": "r²SCAN", "starting_structure": "a calculated one from the Materials Project"}, "ground_state": {"method": "r²SCAN", "program": "dft", "energy_above_hull_meV_per_atom": 0, "magnetic_order": "antiferromagnetic"}, "notes_on_the_results": {"notes": ["Perturbation theory here doesn't take r²SCAN with spin, so the crystal was relaxed again in PBEsol+U, with a U of 7 eV on Cu. These results are for that crystal, and the structure that is given is the one from which it began. The new cell is 0.4% smaller, and its gap on the k-mesh is 0.59 eV.", "The Born charges, as means over directions and each element's atoms, are 4.08 for Y, 1.63 for Cu and −1.83 for O.", "The remaining notes are on the crystal's structure and ground state.", "Without a U, the gap in r²SCAN of a compound with moments on an open d shell can be several times too narrow."]}, "run_times": {"this_property": ["PBEsol+U single point, 4 runs (14 atoms, spin-polarised): from 11 s (36 k-points, light settings) to 47 s (60 k-points) on 4 vCPUs (Intel Xeon), summing to 1.7 min.", "PBEsol+U single point, 2 runs (14 atoms, spin-polarised): 13 s (245 k-points) and 38 s (256 k-points) on 16 vCPUs.", "PBEsol+U search for the lowest filling of the orbitals, 2 runs (14 atoms, 16 k-points, spin-polarised, light settings): 7 to 18 s each on 4 vCPUs (Intel Xeon).", "PBEsol+U relaxation (14 atoms, 5×5×5 k-mesh, spin-polarised, 7 steps): 54 s on 16 vCPUs (AMD EPYC).", "PBEsol+U single point with band energies, 3 runs (14 atoms, 245 k-points, spin-polarised): from 17 s (bands at 15 k-points) to 29 s (bands at 448 k-points) on 16 vCPUs (AMD EPYC), summing to 70 s.", "PBEsol+U DFPT Γ-point phonons, permittivity and Born charges with their ground state (14 atoms, 245 k-points, 768-point k-mesh for the field's response in a reduced basis, spin-polarised): 14 min on 32 vCPUs (AMD EPYC).", "Together these used 8.2 vCPU-hours."]}}